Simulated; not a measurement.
{"formula": "C4H6O6", "space_group": "P-1", "property": "relaxed structure and formation energy", "method": {"name": "r²SCAN+rVV10", "program": "dft", "known_error": "On molecular and organic crystals with hydrogen in our tests, none with a Hubbard U, it put 14 formation energies 0.1 eV per atom below their measured enthalpies, and made volumes 5% too small, on average. Its competing phases and elements may have used any of our builds. Put on one zero, their energies agreed within 0.13 meV per atom in nine of ten, but about one magnetic run in fifty ended in another state."}, "notes": ["The hull is built from a list of measured and predicted phases of these elements, in the same method. Most of those were relaxed by a learned potential and then loosely by DFT, which in a few left the potential's cell as it was.", "The formation energy leaves out zero-point energy, which matters with so much hydrogen.", "The cohesive energy is relative to free atoms, and not to free molecules.", "An organic compound can lie far above the hull and still keep, since its bonds change only over high barriers.", "The groups are judged by their atoms' distances, and leave out bonds to metals.", "A label such as C1 counts that element's sites, in the structure's order.", "The formation energy is relative to graphite, H₂ molecules and O₂ molecules.", "Another structure of this formula may hold other molecules, as an isomer does, and then isn't a form of the same compound.", "In a crystal of molecules, the gap in r²SCAN+rVV10 was typically 35 to 45% narrower than by G₀W₀ in our tests."], "structure": {"cell": {"a": 4.773, "b": 6.306, "c": 9.016, "alpha": 75.2, "beta": 89.53, "gamma": 78.42}, "sites": [["C", "2i", 0.0582, 0.2965, 0.3068], ["C", "2i", 0.0678, 0.8147, 0.8048], ["C", "2i", 0.1758, 0.1017, 0.1028], ["C", "2i", 0.1824, 0.6071, 0.6037], ["H", "2i", 0.0888, 0.5766, 0.1553], ["H", "2i", 0.1421, 0.9617, 0.7354], ["H", "2i", 0.2053, 0.1642, 0.3889], ["H", "2i", 0.4542, 0.6251, 0.8559], ["H", "2i", 0.4667, 0.693, 0.4615], ["H", "2i", 0.4599, 0.1034, 0.8749], ["O", "2i", 0.1826, 0.1771, 0.9631], ["O", "2i", 0.213, 0.4566, 0.2319], ["O", "2i", 0.2545, 0.4058, 0.615], ["O", "2i", 0.2785, 0.6662, 0.9083], ["O", "2i", 0.3024, 0.7618, 0.5177], ["O", "2i", 0.3748, 0.9476, 0.1874]], "relaxed_in": "r²SCAN+rVV10", "before_relaxation": {"source": "a measured one from the Crystallography Open Database", "space_group": "P-1", "cell": {"a": 4.897, "b": 6.58, "c": 9.186, "alpha": 74.78, "beta": 88.48, "gamma": 76.48}, "sites": [["C", "2i", 0.0575, 0.2939, 0.3053], ["C", "2i", 0.0635, 0.8091, 0.8037], ["C", "2i", 0.1767, 0.1046, 0.1041], ["C", "2i", 0.1805, 0.6092, 0.6053], ["H", "2i", 0.091, 0.55, 0.163], ["H", "2i", 0.129, 0.927, 0.7472], ["H", "2i", 0.186, 0.187, 0.3739], ["H", "2i", 0.429, 0.628, 0.86], ["H", "2i", 0.434, 0.696, 0.471], ["H", "2i", 0.49, 0.091, 0.868], ["O", "2i", 0.1836, 0.1722, 0.9675], ["O", "2i", 0.207, 0.447, 0.2296], ["O", "2i", 0.258, 0.4157, 0.6178], ["O", "2i", 0.2683, 0.6578, 0.9056], ["O", "2i", 0.2907, 0.7588, 0.5171], ["O", "2i", 0.3735, 0.9535, 0.189]]}}, "values": {"formation_energy_eV_per_atom": -0.864, "energy_above_hull_meV_per_atom": 125, "cohesive_energy_eV_per_atom": 4.74, "band_gap_eV": 4.47, "gap_is_direct": false, "least_direct_gap_eV": 4.52, "density_g_per_cm3": 1.94, "volume_Å3_per_atom": 8.02, "magnetic_order": "none", "covalent_groups_of_non_metals_per_formula_unit": {"C4H6O6": 1}, "dimensions_of_bonding": 0, "is_polar": false, "nearest_neighbours_Å": {"H–O": 0.98, "C–H": 1.09, "C–O": 1.22}, "neighbours": {"C1 and C2": "1 H at 1.09 to 1.10 Å, 1 O at 1.40 Å and 2 C at 1.51 to 1.55 Å", "C3 and C4": "2 O at 1.22 to 1.31 Å (125° apart) and 1 C at 1.51 Å", "H1 and H4": "1 O at 0.98 Å, facing 1 O at 1.81 to 1.90 Å (O–H···O 170 to 177°)", "H2 and H3": "1 C at 1.09 to 1.10 Å", "H5 and H6": "1 O at 1.01 Å, facing 1 O at 1.58 to 1.59 Å (O–H···O 174 to 175°)", "O1 and O3": "1 C at 1.22 to 1.23 Å", "O2, O4, O5 and O6": "1 H at 0.98 to 1.01 Å and 1 C at 1.30 to 1.40 Å"}, "lowest_mixture_of_other_formulas": [{"formula": "H2O", "space_group": "R-3", "share_of_atoms": 0.562, "formation_energy_eV_per_atom": -1.067, "structure_is_from": "the Materials Project"}, {"formula": "CO2", "space_group": "Pa-3", "share_of_atoms": 0.281, "formation_energy_eV_per_atom": -1.384, "structure_is_from": "the Materials Project"}, {"formula": "C", "share_of_atoms": 0.156}], "energy_above_that_mixture_meV_per_atom": 125}, "measured": ["Measured at an unlisted temperature: a = 4.897 Å, b = 6.580 Å, c = 9.186 Å, α = 74.78°, β = 88.48° and γ = 76.48° (Luner et al., Acta Crystallographica C, 2002; COD 2012731). The relaxed volume is 7.5% smaller. In the measured cell, the relaxed fractional coordinates put every atom but H within 0.10 Å of its measured place, and every H within 0.25 Å. A measured place of H is often rough, above all where it was found with X-rays, which hardly see H and put it too near the atom that it is bonded to.", "Measured: volume 8.67 Å³/atom (293 K, diffraction)."], "notes_on_the_results": {"notes": ["DFT reaches this structure both by itself and after a learned potential has taken the relaxation's first steps. No distortion of lower symmetry was looked for, except any that an order of spins or orbitals brings, so the crystal may be unstable against one.", "Its volume ends 7% smaller than in the measured structure from which it began. The calculation leaves out thermal and zero-point expansion.", "The strongest bonds, judged by their lengths, form separate C₄H₆O₆ groups, and the shortest contact between those is H–O at 1.58 Å. Between atoms other than H it is O–O at 2.59 Å.", "Another structure of this formula, a measured one (COD 7241734) in space group P2_1, lies 8 meV per atom above the crystal.", "The relaxed crystal is itself among the listed phases, and the Materials Project or the COD lists a sample in its space group.", "No moments survive from a start with parallel spins.", "The band gap is indirect, from a point near k = (0.11, 0.02, 0.22) to a point near k = (0.2, 0.3, −0.24). The least direct gap lies at Γ. Here k is in the reciprocal axes of the conventional cell."]}, "run_times": {"relaxation_and_ground_state": ["The learned potential PET-MAD, first guess at the structure, which DFT may not use (32 atoms): 20 s on 4 vCPUs (Intel Xeon).", "r²SCAN+rVV10 single point, 2 runs (32 atoms, 40 k-points, spin-polarised): 3 s each on one H100 GPU.", "r²SCAN+rVV10 relaxation, 4 runs (32 atoms): from 9 s (24 k-points, 10 steps) to 10 s (160 k-points, 2 steps) on 16 vCPUs (AMD EPYC), summing to 38 s.", "r²SCAN+rVV10 single point with band energies (32 atoms, 40 k-points, bands at 140 k-points): 60 s on 4 vCPUs (Intel Xeon Platinum 8488C).", "r²SCAN+rVV10 single point with band energies (32 atoms, 40 k-points, bands at 46 k-points): 15 s on 16 vCPUs (AMD EPYC).", "Together these used 19 vCPU-minutes and 5 s of an H100."]}}